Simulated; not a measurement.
{"formula": "SrF2", "space_group": "P6_3/mmc", "property": "Seebeck coefficient against doping and temperature", "of": {"carriers": "holes"}, "method": {"name": "Boltzmann equation at a constant relaxation time, on r²SCAN's bands with spin–orbit coupling", "program": "The DFT code and BoltzTraP2 26.3.1", "known_error": "In our only tests with gaps over 1 eV in r²SCAN, on three oxides and TiCoSb, whose gaps reach 2.2 eV, it fell short of all 14 measured coefficients, typically by a third."}, "notes": ["BoltzTraP2 interpolated the bands from 84 k-points that symmetry leaves distinct, and misses further points near the edges by about 1 meV.", "Each mass is that of one parabolic band with as many holes and the same conductivity or Seebeck coefficient.", "While one sign of carrier conducts, the coefficient depends on how the relaxation time changes with energy, and not on its length. The second set of values has scattering in proportion to the density of states, which in doped crystals missed measurements by more, nearly always falling short, and sometimes had the wrong sign.", "Doping only moves the Fermi level in the static crystal's bands, which is crude at 10²¹ per cm³. Phonon drag and polarons are left out, and whether the crystal can be so doped or so heated isn't calculated.", "The remaining notes are on the crystal's structure and ground state.", "A real form can lie above another if it is made at high pressure or temperature. DFT can also misrank two forms, as r²SCAN puts rutile above anatase, and hcp Co above bcc.", "The gap of a halide in r²SCAN is typically 25 to 35% too narrow, by our tests."], "caution": "Some of these results are doubtful; see the notes after them.", "values": {"net_doping_per_cm3": [1e+18, 1e+19, 1e+20, 1e+21], "seebeck_coefficient_microvolt_per_K": {"300 K": [698, 500, 306, 140], "600 K": [802, 604, 406, 218], "900 K": [845, 647, 449, 253]}, "seebeck_coefficient_with_scattering_by_density_of_states_microvolt_per_K": {"300 K": [626, 428, 236, 77], "600 K": [743, 545, 349, 174], "900 K": [814, 616, 418, 232]}, "seebeck_coefficient_by_axis_microvolt_per_K": {"a": {"300 K": [682, 484, 288, 110], "600 K": [754, 556, 358, 164], "900 K": [800, 602, 404, 209]}, "c": {"300 K": [701, 503, 309, 144], "600 K": [809, 610, 413, 224], "900 K": [850, 651, 453, 257]}}, "conductivity_over_relaxation_time_1e18_per_ohm_m_s": {"300 K": [0.0098, 0.098, 0.97, 8.7], "600 K": [0.0082, 0.082, 0.81, 7.8], "900 K": [0.0073, 0.073, 0.73, 7.1]}, "conductivity_over_relaxation_time_by_axis_1e18_per_ohm_m_s": {"a": {"300 K": [0.0023, 0.023, 0.23, 1.9], "600 K": [0.0015, 0.015, 0.15, 1.3], "900 K": [0.0011, 0.011, 0.1, 0.94]}, "c": {"300 K": [0.025, 0.25, 2.5, 22], "600 K": [0.022, 0.22, 2.2, 21], "900 K": [0.02, 0.2, 2.0, 19]}}, "fermi_level_below_the_valence_band_top_eV": {"300 K": [-0.14, -0.08, -0.02, 0.06], "600 K": [-0.35, -0.23, -0.11, 0.02], "900 K": [-0.58, -0.4, -0.22, -0.03]}, "conductivity_mass_in_electron_masses": {"300 K": [2.9, 2.9, 2.9, 3.2], "600 K": [3.4, 3.4, 3.5, 3.6], "900 K": [3.9, 3.9, 3.9, 4.0]}, "seebeck_mass_in_electron_masses": {"300 K": [4.9, 4.9, 4.9, 5.5], "600 K": [5.5, 5.5, 5.5, 5.6], "900 K": [5.1, 5.1, 5.1, 5.0]}, "highest_power_factor_over_relaxation_time_1e10_W_per_m_K2_s": {"300 K": 17, "600 K": 37, "900 K": 45}, "doping_at_that_power_factor_per_cm3": {"300 K": 1e+21, "600 K": 1e+21, "900 K": 1e+21}, "seebeck_coefficient_at_that_power_factor_microvolt_per_K": {"300 K": 140, "600 K": 218, "900 K": 253}, "gap_of_these_bands_eV": 7.03}, "structure": {"cell": {"a": 4.125, "c": 5.694}, "sites": [["Sr", "2c", "1/3", "2/3", 0.25], ["F", "2a", 0, 0, 0], ["F", "2d", "1/3", "2/3", 0.75]], "relaxed_in": "r²SCAN", "starting_structure": "a calculated one from the Materials Project"}, "ground_state": {"method": "r²SCAN", "program": "dft", "energy_above_hull_meV_per_atom": 139, "magnetic_order": "none"}, "notes_on_the_results": {"notes": ["The bands have a gap of 7.03 eV, against a gap of 7.03 eV without spin–orbit coupling.", "Within 0.3 eV of their top, the valence bands have maxima at Γ (one valley).", "The values without an axis are for grains of all orientations side by side. It can conduct under 5% as well in the plane of a and b as it does at best, so the coefficient there is of little use.", "The highest power factor is sought among the dopings of 10¹⁷ to 10²¹ per cm³ that give the coefficient the carriers' own sign, and leave the Fermi level within 0.5 eV of the gap. At 300, 600 and 900 K it is still rising at one of those limits.", "The remaining notes are on the crystal's structure and ground state.", "The crystal lies 139 meV per atom above another structure of this formula, a measured one (COD 9009043) in space group Fm-3m."]}, "run_times": {"this_property": ["r²SCAN+SOC single point with band energies, 3 runs (6 atoms, 144 k-points): from 13 s (bands at 13 k-points) to 24 s (bands at 48 k-points) on 4 vCPUs (Intel Xeon), summing to 53 s.", "BoltzTraP2, band interpolation and Boltzmann transport (6 atoms, 7 bands, 84 irreducible k-points): 10 s on 4 vCPUs (AMD EPYC).", "BoltzTraP2, band interpolation and search for valleys (6 atoms, 7 bands, 84 irreducible k-points): 4 s on 4 vCPUs (AMD EPYC).", "Together these used 4.5 vCPU-minutes."]}}